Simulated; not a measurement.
{"formula": "Sr2HfVO6", "space_group": "C2/m", "property": "electric field gradients and quadrupole couplings", "method": {"name": "r²SCAN+U (U = 1 eV on V)", "program": "dft", "known_error": "In our tests on 74 crystals, none a known magnet or with a U, 83 quadrupole couplings lay typically 10% from the measured ones, but small ones can be far off, and in four salts with nearly degenerate d orbitals Fe's Mössbauer splittings were mostly 1.6 to 3 times too large."}, "notes": ["The gradients are for atoms at rest. Vzz is the tensor's principal value of largest size. A coupling is the size of eQVzz/h, for the isotope's tabulated quadrupole moment Q (Stone, IAEA, INDC(NDS)-0833, 2021). A site's number counts its element's sites in the structure's order.", "Spin–orbit coupling is left out, which can move the gradients at and beside Hf. In our tests it moved some heavy elements' by next to nothing, and Bi's in Bi₂Se₃ by over half.", "The gradients are those of the magnetic state, whose order, uneven filling of the orbitals or slight distortion can give a site a gradient or an asymmetry that the structure's symmetry forbids. Where it makes a site's atoms differ, the largest is given. An NQR line leaves out the hyperfine field of that order, which would split it.", "The remaining notes are on the crystal's structure and ground state.", "r²SCAN+U can choose the wrong magnetic order, or give one to a crystal that really has none.", "A U can give moments to a compound with one d electron that really has none, as it does the metal SrVO₃, and VO₂, whose ions really pair.", "With a U, an order of the d orbitals can distort a crystal far more than it really does."], "caution": "Some of these results are doubtful; see the notes after them.", "values": {"sites": {"Sr": {"Vzz_1e21_V_per_m2": -2.78, "asymmetry": 0.67, "isotope": "87Sr", "quadrupole_coupling_size_MHz": 20.5, "highest_NQR_line_MHz": 3.29}, "Hf": {"Vzz_1e21_V_per_m2": 8.64, "asymmetry": 0.24, "isotope": "177Hf", "quadrupole_coupling_size_MHz": 704, "highest_NQR_line_MHz": 150}, "V": {"Vzz_1e21_V_per_m2": 5.89, "asymmetry": 0.16, "Vzz_axis": "at 13° to its shortest bond (to O)", "isotope": "51V", "quadrupole_coupling_size_MHz": 7.41, "highest_NQR_line_MHz": 1.58}, "O1": {"Vzz_1e21_V_per_m2": 2.09, "asymmetry": 0.94, "isotope": "17O", "quadrupole_coupling_size_MHz": 1.29, "highest_NQR_line_MHz": 0.345}, "O2": {"Vzz_1e21_V_per_m2": 2.47, "asymmetry": 0.63, "isotope": "17O", "quadrupole_coupling_size_MHz": 1.53, "highest_NQR_line_MHz": 0.43}, "O3": {"Vzz_1e21_V_per_m2": 1.38, "asymmetry": 0.26, "isotope": "17O", "quadrupole_coupling_size_MHz": 0.855, "highest_NQR_line_MHz": 0.253}}}, "structure": {"cell": {"a": 7.81, "b": 8.077, "c": 5.577, "beta": 134.39}, "sites": [["Sr", "4g", 0, 0.2492, 0], ["Hf", "2c", 0, 0, 0.5], ["V", "2d", 0, 0.5, 0.5], ["O", "4h", 0, 0.2549, 0.5], ["O", "4i", 0.2183, 0, 0.0108], ["O", "4i", 0.3004, 0, 0.5739]], "relaxed_in": "r²SCAN+U (U = 1 eV on V)", "starting_structure": "a calculated one from the Materials Project"}, "ground_state": {"method": "r²SCAN+U", "program": "dft", "energy_above_hull_meV_per_atom": 22, "magnetic_order": "antiferromagnetic"}, "notes_on_the_results": {"notes": ["By Löwdin's projections, V's d orbitals hold 3.12 electrons, and dxy + dx²−y² − (dxz + dyz)/2 − dz² is +0.62, with z along the axis of Vzz. These counts move charge from anions to cations, so they compare only between sites with like neighbours, and to about 0.03 electron. A positive imbalance makes Vzz more positive, but uneven p orbitals, which aren't counted, often outweigh it.", "Where the asymmetry is near 1, Vzz's sign and axis say little.", "The remaining notes are on the crystal's structure and ground state.", "The crystal's relaxation began in space group Fm-3m with 10 atoms in the primitive cell, and didn't keep that symmetry.", "The electrons with a U may settle in several states, and this is the lowest that a search found in this cell."]}, "run_times": {"this_property": ["r²SCAN+U single point with electric field gradients (20 atoms, 192 k-points, spin-polarised): 2.6 min on 16 vCPUs (Intel Xeon).", "r²SCAN+U single point (20 atoms, 192 k-points, spin-polarised): 2.6 min on 16 vCPUs (Intel Xeon).", "Together these used 84 vCPU-minutes."]}}